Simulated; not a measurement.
{"property": "adsorption energy beyond DFT", "adsorbate": "AlMe2Cl", "adsorbate_name": "chlorodimethylaluminium", "adsorbate_formula": "C2H6AlCl", "surface": "bare Ta(110)", "series": ["Adsorption of the methylaluminium chlorides on bare Ta(110), changing the number of Cl", "Adsorption of compounds of Al on bare Ta(110), changing the ligands", "Adsorption of AlMe2Cl on the close-packed faces of bare metals, changing the metal"], "definition": "The energy of the slab with one adsorbate, less those of the relaxed clean slab and the free adsorbate, so that a negative one means binding. It has no zero-point, thermal or spin–orbit term.", "slab": "The slab was cut from the bulk crystal, with 4 atomic layers. The lowest 2 are held at the bulk's places. Its cell has 64 Ta, and one adsorbate on one side, which is 0.81 per nm².", "structures": "A value beyond DFT is from single points on r²SCAN+rVV10's lattice and structures, and not at its own minimum. The structure with the adsorbate is the lowest found in which it stays whole, from poses that learned potentials proposed. Its Cl is bonded to 1 Ta of the surface; its Al is bonded to 3 Ta of the surface; 1 of its C is bonded to 1 Ta of the surface; 1 of its H is bonded to 1 Ta of the surface.", "methods": {"RPA": "Exact exchange and the RPA's correlation on PBEsol's orbitals, with PAW, cutoffs of 570 eV for the orbitals and 200 eV for the response, and the DFT code's own corrections for that cutoff and for the mesh. It takes the whole slab, without spin, in a cell 24 Å high, with a shifted 2×2 mesh, and the free adsorbate in a box. The slab has Fermi–Dirac smearing of 0.1 eV.", "the functionals": "Plane-wave PAW DFT, with a dipole correction and Gaussian smearing of 0.2 eV, extrapolated to none. r²SCAN+rVV10 relaxed the slabs at a cutoff of 570 eV with a shifted 3×3 mesh. rev-vdW-DF2 and vdW-DF2 each relaxed the lowest structure and its references again, with no search of its own (so a looser form may be lower in it) and with the slab scaled to its own lattice, at 510 eV (570 for vdW-DF2). The free adsorbate is in a box, at Γ with 0.01 eV of smearing, relaxed from a conformer that the learned potential OrbMol chose. The DFT code's cutoffs are the middle of a smooth edge, and its single points have its search for lower electronic states. The slab's runs have no spin."}, "known_errors": {"beyond DFT": "This sort of face and adsorbate is unchecked against measurements. Against 16 measured energies of NH₃ and small organic molecules on Cu, Ag, Au and Pt, RPA erred by 0.12 eV (18%) on average, and missed our marks for changes between like cases; r²SCAN+rVV10 erred by 0.22 eV (31%) in the same cases. In tests of convergence alone, a finer mesh or a higher response cutoff moved the RPA by 0.01 eV (1%) on average.", "the functionals": "Against 16 measured energies of NH₃ and small organic molecules on Cu, Ag, Au and Pt, r²SCAN+rVV10 failed our check. It missed them by 0.22 eV on average (31% of their mean), always binding too strongly, and changes between like cases by 0.22 eV (42%). The other methods' errors in the energies were 11% in rev-vdW-DF2, 34% in vdW-DF2 and 55% in RPBE (4 cases). None of those adsorbates had Al or Cl. Against the RPA on its own structures, on Cu, Ru, Mo and TiN, r²SCAN+rVV10 bound molecules more strongly by 0.42 eV on average (44%, in 38 cases), and atoms and radicals by 0.45 eV (12%, in 17). rev-vdW-DF2 did so by 21% and 13%. In 70 random cases, two searches that were at least as thorough as this one differed by over 0.05 eV in five (by up to 1.2 eV, or about 50%), and in a sixth only one of them found a minimum with the molecule whole. So a lower structure is missed in a few per cent or more. In 25 cases, 1.3 to 2 times the area moved the energy by 0.02 eV on average (1%), and 0.19 at most. On ten metallic faces two more held layers moved CO's and O's energies by 0.06 eV on average (2%), and by 0.13 at most."}, "notes": ["The energies count from a single molecule, but its vapour can be largely dimers or larger clusters, from which it would bind less strongly.", "In r²SCAN+rVV10 the search also met a lower product of a reaction, so the whole adsorbate is at best metastable."], "adsorption_energy_eV": {"RPA": -1.75, "r²SCAN+rVV10": -2.38, "rev-vdW-DF2": -2.0, "vdW-DF2": -1.21}, "agreement": "All the methods agree on the sign.", "structure": {"about": "In Å, from the slab's nearest atom, with z along the outward normal.", "cell_ang": [[11.41, 0.0, 0.0], [-3.803, 10.757, 0.0], [0.0, 0.0, 28.0]], "adsorbate": ["Al -1.49 0.73 2.24", "C 0.41 -0.06 2.43", "H 0.99 0.70 2.97", "H 1.16 -0.55 1.74", "H 0.17 -0.88 3.12", "C -2.60 0.41 3.81", "H -2.95 -0.63 3.82", "H -3.48 1.05 3.81", "H -2.04 0.59 4.73", "Cl -0.81 3.02 2.49"], "nearest_atoms_of_the_slab": ["Ta 0.00 0.00 0.00", "Ta -0.96 2.71 0.05", "Ta 2.97 0.02 -0.20", "Ta -2.82 0.06 -0.23", "Ta 1.02 -2.69 -0.20", "Ta -1.89 5.44 -0.21", "Ta 1.90 2.75 -0.25", "Ta -3.81 2.76 -0.20", "Ta 3.87 -2.65 -0.19", "Ta 1.00 5.46 -0.23"]}, "run_times": ["the RPA on PBEsol's orbitals, in the DFT code, 2 runs (64 to 74 atoms): 279 to 320 s each on one H200.", "the RPA on PBEsol's orbitals, for the free adsorbate, in the DFT code (10 atoms): 28 s on one H100."]}